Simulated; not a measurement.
{"formula": "Mg15Al", "space_group": "P-6m2", "property": "orbital make-up of the electronic states", "method": {"name": "r²SCAN, with Löwdin's projections of the states", "program": "our DFT code", "known_error": "In our tests on 61 crystals, our DFT code and VASP agreed within 0.05 eV on a centre and 1 point on a share nine times in ten, but another choice of orbitals often changes a share by 10 to 60% of itself, and typically moves a centre by 0.1 eV, or by 0.3 for an early metal's d and 0.7 for a metal's p."}, "notes": ["Our DFT code projects the states on free atoms' orbitals, made orthogonal by Löwdin's method, and our own script averages over energy, so counts and shares are approximate.", "A shell's centre is the mean energy of the middle 80% of its filled states, over all its element's atoms, and its marks are the means around their 10% and 90% points. Its count includes its share of the bonds, so a formally empty shell has one too.", "Energies are from the Fermi level, and states are counted down to −17 eV. A shell may have gaps between its marks, so its centre is a mean and needn't be a level. Weight in a distant band can pull a mark far out, and the centre too.", "Densities of states are of both spins, and are converged to about 5%, except beside narrow peaks and in dips. Those at the Fermi level are averaged over about 0.1 eV, so beside a steep edge they take in its tail."], "caution": "Some of these results are doubtful; see the notes after them.", "values": {"filled_shells": {"Al 3p": {"electrons_per_atom": 3.6, "centre_eV": -2.64, "lower_mark_eV": -5.1, "upper_mark_eV": -0.7}}, "states_at_the_fermi_level_per_eV_per_atom": 0.37, "mean_states_per_eV_per_atom_in_ranges_from_the_fermi_level": {"−1.5 to 0 eV": 0.36, "−0.3 to 0 eV": 0.37, "0 to 0.3 eV": 0.4, "0 to 1.5 eV": 0.43}, "shares_at_the_fermi_level_percent": {"Al 3p": 9, "the rest": 91}, "states_at_the_fermi_level_per_eV_per_atom_of_its_element": {"Al 3p": 0.52}}, "structure": {"cell": {"a": 6.318, "c": 10.221}, "sites": [["Mg", "1a", 0, 0, 0], ["Mg", "2h", "1/3", "2/3", 0.2485], ["Mg", "3j", 0.501, 0.499, 0], ["Mg", "3k", 0.4986, 0.5014, 0.5], ["Mg", "6n", 0.8346, 0.1654, 0.2546], ["Al", "1b", 0, 0, 0.5]], "relaxed_in": "r²SCAN", "starting_structure": "a calculated one from the Materials Project"}, "ground_state": {"method": "r²SCAN", "program": "our DFT code", "energy_above_hull_meV_per_atom": 11, "magnetic_order": "none"}, "notes_on_the_results": {"notes": ["Within 1.5 eV of the Fermi level the density of states, per eV and atom and averaged over about 0.1 eV, is highest (0.48) at +0.85 eV. Within 1.5 eV of the Fermi level it is lowest (0.29) at −0.50 eV.", "The rest of the states lies in shells that aren't named, such as most elements' outer s, or in no orbital, as between the atoms. At the Fermi level it is so large that the named shells are a poor description. Most metals' empty p shells aren't projected on, so their neighbours' counts and shares take in part of that weight."]}, "run_times": {"this_property": ["Our DFT code, r²SCAN single point with density of states (16 atoms, 196 k-points, 1,008-point k-mesh for the density of states): 35 s on 16 vCPUs (AMD EPYC)."]}}